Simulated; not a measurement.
{"formula": "TlAg2CdCl8", "space_group": "P2/m", "property": "Bader charges", "method": {"name": "r²SCAN+rVV10, with Bader's analysis of the density", "program": "our DFT code", "known_error": "In our tests on over 100 crystals, our DFT code's and VASP's mean charges of an element differed by 0.01 e in the median, and by about 0.3 e at most, in perchlorates, where our DFT code's match a calculation with all the electrons."}, "notes": ["Sites are numbered by element in the order of the structure's list, and are given only where an element's atoms differ by 0.05 e or more.", "A Bader charge is not an oxidation state: in a salt it's usually smaller, and in an alloy it also counts how the atoms share the space.", "Our own script averages the atoms' charges, and gives any maximum of the density on a bond between two like atoms of a non-metal or metalloid to those atoms.", "The values leave out spin–orbit coupling.", "The remaining notes are on the crystal's structure and ground state.", "r²SCAN+rVV10 can choose the wrong magnetic order, or give one to a crystal that really has none."], "caution": "The crystal's structure or ground state is in some doubt; see the notes after the results.", "structure": {"cell": {"a": 6.074, "b": 7.645, "c": 6.457, "beta": 94.46}, "sites": [["Tl", "1a", 0, 0, 0], ["Ag", "2l", 0.5, 0.2555, 0.5], ["Cd", "1b", 0, 0.5, 0], ["Cl", "2m", 0.2675, 0, 0.3514], ["Cl", "2n", 0.2567, 0.5, 0.3498], ["Cl", "4o", 0.2337, 0.2469, 0.8526]], "relaxed_in": "r²SCAN+rVV10", "starting_structure": "a calculated one from the Alexandria database"}, "values": {"mean_charges_e": {"Tl": 1.38, "Ag": 0.78, "Cd": 1.23, "Cl": -0.52}, "charges_of_unlike_sites_e": {"Cl1": -0.48, "Cl2": -0.52, "Cl3": -0.54}, "mean_basin_volumes_Å3": {"Tl": 18.1, "Ag": 17.9, "Cd": 15.9, "Cl": 28.5}}, "ground_state": {"method": "r²SCAN+rVV10", "program": "our DFT code", "energy_above_hull_meV_per_atom": 21, "magnetic_order": "antiferromagnetic"}, "notes_on_the_results": {"notes": ["The remaining notes are on the crystal's structure and ground state.", "The crystal's strongest bonds, judged by their lengths, formed layers before its relaxation, and now form a three-dimensional network.", "In r²SCAN+rVV10, a gap as narrow as this crystal's is often half the real one, or less."]}, "run_times": {"this_property": ["Our DFT code, r²SCAN+rVV10 single point with Bader charges (24 atoms, 200 k-points, spin-polarised): 2.2 min on 16 vCPUs (Intel Xeon)."]}}